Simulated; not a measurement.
{"film": "amorphous In–Ga–Zn oxide (In:Ga:Zn = 10:1:1)", "defect": "one H in an oxygen vacancy", "method": "Plane-wave PAW DFT in VASP 6.6.1, with the potentials In_d, Ga_d_GW, Zn, O and H, at 450 eV, in a periodic amorphous cell of about 72 metal atoms, made self-consistent at the one k-point (¼, ¼, ¼). Each run begins with a rough one in PBEsol, which in a charged cell gives a BRMIX warning, as it starts from neutral atoms. Every run is a single point at a structure that r²SCAN relaxed in our DFT code, in a cell that a learned potential had quenched. A defect's structure is a minimum from a search about one site. It needn't be the lowest there, nor its charge the stable one. The cell has one defect for about 100 O, and a uniform background cancels any charge. Its O are matched to the perfect film's by the least movement, which also names any vacant site, and a distance from the defect is from the nearest of that site and its H. r²SCAN and LAK are meta-GGAs, and HSE06 is a screened hybrid. A shift is a core electron's binding energy, as XPS sees it, less its element's mean in the perfect cell. An initial-state shift has no hole, and is that of the depth of r²SCAN's 1s level, for the metals too. A shift with the hole comes from the cost in total energy of taking an electron from one atom's O 1s, In 3d, Ga 2p or Zn 2p shell and out of the cell, while the valence electrons relax, without spin, and the atoms and the other core electrons are held. That cost less the 1s level's depth is set against its mean over eight O, or two atoms of that metal, drawn at random from the perfect cell, and the difference is added to the initial-state shift. A defect's cell is aligned with the perfect one on the levels of the half of the atoms that lie furthest from the defect. The atoms described are any hydroxyl's O, the nearest metal to any H on metal and, where electrons are trapped, the nearby metal or pair of metals whose spheres gain most s electrons in r²SCAN. Beside an H, those must also match the metals that hold the electrons in our DFT code. If that leaves no O or no metal, the most changed one is added, which is that within 4 Å whose 1s level the defect moves most, up or down. In, Ga and Zn count as bonded to O within 2.65, 2.35 and 2.5 Å, and to H within 2.45, 2.2 and 2.25, and H to O within 1.3.", "film's_making": "The film is modelled by 7 cubic, periodic and stoichiometric cells of 177 atoms, with no surface and no hydrogen of their own. A learned potential cooled each from a melt, at 30 K/ps from 1,900 to 700 K, at no pressure. Most compositions were cooled more slowly, but those like this one then tend to crystallise. 1 more of this film's cells was dropped for beginning to crystallise. r²SCAN relaxed the cells to zero pressure, though a cube keeps a shear stress of about 1 GPa, and aged them: it put a vacancy (neutral, and +2) or a proton at each O, or a hydride beside each metal atom, relaxed, undid that and relaxed again, and kept any form that was over 0.04 eV lower with no O–O or metal–metal bond. A wider search can still find lower ones. A sputtered or ALD film isn't made so, and its structure may differ.", "known_errors": "An initial-state shift can have the wrong sign beside a defect: in our first 450 or so defects, r²SCAN's hole added 0.4 to 1.0 eV at a hydroxyl, and took 0.3 to 1.0 eV from a metal with trapped electrons, 0.2 ± 0.1 from a hydride's metal and 0.1 ± 0.2 from an O beside a vacancy. Beside a charged defect that was alone, with no free carriers, the shifts would be roughly 0.2 eV higher for each positive charge and lower for each negative one, which can be 100% of them, and that isn't added. The few drawn atoms leave the zero of the shifts with a hole unsure by about 0.04 eV, or 8% of a shift of 0.5 eV. In five defects' cells, a cutoff of 600 eV or four k-points moved r²SCAN's shifts by at most 0.01 eV, or 2% of their mean size. Between gases, such shifts were within about 5% of those of PySCF with all electrons, though each metal had only two or three gases. No larger cell was tried, and no second code has repeated a film.", "lab_check": "Against hydroxyls' measured O 1s shifts in eight crystalline hydroxides and oxyhydroxides, r²SCAN's were 14% (0.16 eV) off on average, mostly too small, which passes our bar of 25%. LAK's and HSE06's were 12% off. In amorphous InGaZnO₄, ZnGa₂O₄ and ZnAl₂O₄, seven separations of O 1s from a metal's line, less the same in that metal's own oxide, were 92% (0.23 eV) off in r²SCAN, which misses that bar, though the sources themselves scatter by 0.1 to 0.3 eV. The shifts of metal–metal bonds in GaSe and InSe had the right sign and were 33% too small, but are too few for a test. No shift at a vacancy or a hydride was checked.", "series": "XPS shifts: single H atoms in oxygen vacancies in amorphous In–Ga–Zn oxide (In:Ga:Zn = 10:1:1)", "cell": {"name": "cell 4, site 123", "atoms_with_no_defect": "In60 Ga6 Zn6 O105", "side_Å": 13.36, "film's_density_g/cm³": 6.57}, "charge": "+1", "hydrogen_is": "H on metal", "metals_about_the_vacant_site_in_the_perfect_film": "In4", "atoms_within_4_Å_of_the_defect_or_described_below,_by_their_numbers_in_this_cell,_xyz_in_Å": "the vacant site: 0.52 -0.23 -0.27; H 176: 0.00 0.00 0.00; In 30: -0.24 1.81 -0.23; In 28: -1.24 -1.55 -0.36; O 124: -0.48 -1.10 -2.28; In 3: 1.72 -0.02 1.92; O 92: 1.80 1.82 0.69; O 106: -1.34 -1.45 1.74; O 121: 2.51 -1.71 1.15; O 154: -2.41 1.71 0.08; O 110: 0.06 0.74 2.88; In 18: 1.51 -1.76 -2.73; O 75: 0.02 2.15 -2.29; Zn 71: -0.84 0.59 -3.29; O 172: 2.11 -3.05 -1.34; In 11: -1.94 0.19 2.82; O 113: -0.62 -3.49 0.16; O 100: -3.32 -1.20 -0.45; O 127: -0.39 3.60 0.86; O 95: 2.47 -0.19 -3.67", "atoms": [{"line": "O 1s of atom 124", "is": "the most changed O within 4 Å", "neighbours_(and_how_many_O_each_metal_has)": "Zn at 2.00 Å (4 O), Zn at 2.08 Å (5 O), In at 2.11 Å (4 O), In at 2.15 Å (4 O)", "from_the_defect_Å": 2.41, "in_the_perfect_film": "Zn at 1.98 Å (4 O), Zn at 1.99 Å (5 O), In at 2.13 Å (5 O), In at 2.14 Å (5 O)", "moved_from_there_Å": 0.41, "initial-state_shift_in_r²SCAN_eV": 0.61, "of_which_the_change_from_the_perfect_film_eV": 0.43, "shift_with_the_hole_eV": {"r²SCAN": 0.61, "LAK": 0.59, "HSE06": 0.63}}, {"line": "In 3d of atom 30", "is": "the nearest metal to an H on metal", "neighbours": "O at 2.09, 2.11, 2.19 and 2.24 Å; H at 1.85 Å; nearest metal In at 3.25 Å", "from_the_defect_Å": 1.85, "in_the_perfect_film": "O at 2.10, 2.12, 2.15, 2.20 and 2.23 Å; nearest metal In at 3.26 Å", "moved_from_there_Å": 0.11, "initial-state_shift_in_r²SCAN_eV": 0.39, "of_which_the_change_from_the_perfect_film_eV": 0.2, "shift_with_the_hole_eV": {"r²SCAN": 0.21, "LAK": 0.21, "HSE06": 0.22}}], "other_atoms_within_4_Å": {"columns": "the atom (and its neighbours), its distance from the defect in Å, its initial-state shift in r²SCAN, and the change in that from the perfect film, in eV", "rows": ["In 28 (4 O and 1 H, was 5 O) 2.01 0.20 0.40", "In 3 (5 O) 2.51 0.19 0.16", "O 92 (In4) 2.60 0.34 0.16", "O 106 (In3) 2.63 -0.53 0.09", "O 121 (In3) 2.86 -0.29 0.18", "O 154 (In3) 2.95 -0.10 -0.10", "O 110 (In3) 2.97 -0.27 0.07", "In 18 (4 O, was 5 O) 3.07 0.46 0.10", "O 75 (In3Zn) 3.14 0.57 0.04", "Zn 71 (4 O) 3.41 0.34 0.06", "O 172 (In3) 3.42 0.20 0.18", "In 11 (5 O) 3.42 -0.12 0.07", "O 113 (In3Ga) 3.48 -0.20 0.01", "O 100 (In4) 3.56 0.08 0.04", "O 127 (In4) 3.72 0.05 0.08", "O 95 (In3Zn) 3.92 0.43 0.08"]}, "initial-state_shifts_in_r²SCAN_of_the_cell's_104_O": {"mean_change_from_the_perfect_film_of_the_12_within_4_Å_eV": 0.11, "greatest_eV": {"here": 0.82, "at_the_same_sites_in_the_perfect_film": 0.85}, "number_over_+0.8_eV": {"here": 1, "at_the_same_sites_in_the_perfect_film": 1}}, "rough_addition_to_the_shifts_beside_the_defect_if_it_were_alone,_with_no_background_or_free_carriers,_as_a_point_charge_in_the_film's_calculated_static_permittivity_eV": 0.17, "mean_seconds_for_one_hole_on_16_vCPUs,_with_the_last_two_starting_from_r²SCAN's_orbitals": {"the start in PBEsol": 304, "r²SCAN": 542, "LAK": 655, "HSE06": 3080}, "run_times": ["r²SCAN ground state, with core levels and field gradients, in VASP, 2 runs (177 atoms): 661 to 682 s each on 16 vCPUs (AMD EPYC, Intel Xeon).", "single points with a core hole in r²SCAN, then LAK, then HSE06, in VASP, 2 runs (177 atoms): 4,210 to 4,954 s each on 16 vCPUs (AMD EPYC, Intel Xeon).", "LAK ground state, with core levels and field gradients, in VASP (177 atoms): 849 s on 16 vCPUs (AMD EPYC).", "HSE06 ground state, with core levels and field gradients, in VASP (177 atoms): 2,827 s on 16 vCPUs (Intel Xeon)."]}